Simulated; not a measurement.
{"formula": "TlYSeS", "space_group": "P6_3mc", "property": "orbital make-up of the electronic states", "method": {"name": "r²SCAN+rVV10, with Löwdin's projections of the states", "program": "our DFT code", "known_error": "In our tests on 61 crystals, our DFT code and VASP agreed within 0.05 eV on a centre and 1 point on a share nine times in ten, but another choice of orbitals often changes a share by 10 to 60% of itself, and typically moves a centre by 0.1 eV, or by 0.3 for an early metal's d and 0.7 for a metal's p."}, "notes": ["Our DFT code projects the states on free atoms' orbitals, made orthogonal by Löwdin's method, and our own script averages over energy, so counts and shares are approximate.", "A shell's centre is the mean energy of the middle 80% of its filled states, over all its element's atoms, and its marks are the means around their 10% and 90% points. Its count includes its share of the bonds, so a formally empty shell has one too.", "Energies are from the valence-band top, and states are counted down to −17 eV. A shell may have gaps between its marks, so its centre is a mean and needn't be a level. Weight in a distant band can pull a mark far out, and the centre too.", "The shares of the highest filled and the lowest empty state are means over any states that are degenerate with them. Those within 0.3 eV can differ, since a flatter band nearby can outweigh that state.", "The rest of the states lies in shells that aren't named, such as most elements' outer s, or in no orbital, as between the atoms. Most metals' empty p shells aren't projected on, so their neighbours' counts and shares take in part of that weight.", "The d shell of Y is wide enough to take in part of the neighbours' states, so its weight in the filled states can be too high.", "These states are calculated without spin–orbit coupling, which would split Se 4p and Tl 6p.", "The remaining notes are on the crystal's structure and ground state.", "The gap in r²SCAN+rVV10 is typically 20 to 30% too narrow, by our tests.", "With spin–orbit coupling a gap in r²SCAN+rVV10 is usually too narrow, so it needn't be nearer the real one than the gap without."], "values": {"filled_shells": {"Tl 6s": {"electrons_per_atom": 1.9, "centre_eV": -4.74, "lower_mark_eV": -6.3, "upper_mark_eV": -1.4}, "Tl 6p": {"electrons_per_atom": 0.9, "centre_eV": null, "lower_mark_eV": null, "upper_mark_eV": -2.0}, "Y 4d": {"electrons_per_atom": 1.8, "centre_eV": null, "lower_mark_eV": null, "upper_mark_eV": -1.6}, "Se 4p": {"electrons_per_atom": 4.7, "centre_eV": -2.34, "lower_mark_eV": -4.2, "upper_mark_eV": -1.3}, "S 3p": {"electrons_per_atom": 4.7, "centre_eV": -2.71, "lower_mark_eV": -4.1, "upper_mark_eV": -1.4}}, "shares_within_0.3_eV_of_the_valence_band_top_percent": {"Se 4p": 40, "S 3p": 35, "Tl 6s": 20, "Y 4d": 1, "Tl 6p": 1, "the rest": 2}, "shares_within_0.3_eV_of_the_conduction_band_bottom_percent": {"Tl 6p": 56, "Y 4d": 19, "S 3p": 7, "Se 4p": 5, "Tl 6s": 1, "the rest": 11}, "shares_of_the_highest_filled_state_percent": {"Se 4p": 41, "S 3p": 36, "Tl 6s": 21, "the rest": 2}, "shares_of_the_lowest_empty_state_percent": {"Tl 6p": 70, "Y 4d": 11, "Se 4p": 7, "S 3p": 3, "the rest": 9}}, "structure": {"cell": {"a": 4.057, "c": 15.222}, "sites": [["Tl", "2b", "1/3", "2/3", 0], ["Y", "2a", 0, 0, 0.2448], ["Se", "2b", "1/3", "2/3", 0.3537], ["S", "2b", "1/3", "2/3", 0.651]], "relaxed_in": "r²SCAN+rVV10", "starting_structure": "a calculated one from the Open Quantum Materials Database"}, "ground_state": {"method": "r²SCAN+rVV10", "program": "our DFT code", "energy_above_hull_meV_per_atom": 5, "magnetic_order": "none"}, "notes_on_the_results": {"notes": ["Part of Tl 6p lies far down, among the s bands, which pull its lower mark down to −12.6 eV, and can pull its centre too, which comes out at −4.92 eV, so neither is given as a value.", "Part of Y 4d lies far down, among the s bands, which pull its lower mark down to −11.8 eV, and can pull its centre too, which comes out at −3.67 eV, so neither is given as a value."]}, "run_times": {"this_property": ["Our DFT code, r²SCAN+rVV10 single point with density of states (8 atoms, 147 k-points, 1,024-point k-mesh for the density of states): 12 s on 16 vCPUs (AMD EPYC)."]}}